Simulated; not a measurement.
{"formula": "NaYbSiO4", "space_group": "Pnma", "property": "magnetic ordering temperature, exchange couplings and magnons", "method": {"name": "r²SCAN fit to collinear orders' energies, with a classical Monte Carlo", "program": "The DFT code and UppASD 6.0.2", "known_error": "Our tests had too few crystals with such spins to give its error."}, "notes": ["These values belong to the calculated collinear order, which may well not be the real one, and another order would have others.", "The Curie–Weiss temperature is much rougher than an ordering temperature, and can have the wrong sign where couplings compete.", "With the same couplings, quantum spins S would have mean-field and Curie–Weiss temperatures (S + 1)/S times as large as these classical ones.", "The remaining notes are on the crystal's structure and ground state.", "r²SCAN binds trivalent Yb too weakly, by about 0.6 eV for each Yb atom beyond its usual error, and divalent YbCl₂ by 0.4, in our tests against measurement. It also puts Yb's filled 4f levels too high, which narrows the gap of a compound of divalent Yb or closes it.", "Beside the open 4f shell of trivalent Ce, Eu or Yb, the gap in r²SCAN usually opens at the 4f levels, and was 4 to 8 times too narrow in our tests on five oxides.", "With spin–orbit coupling a gap in r²SCAN is usually too narrow, so it needn't be nearer the real one than the gap without.", "r²SCAN can choose the wrong magnetic order, or give one to a crystal that really has none."], "caution": "Some of these results are doubtful; see the notes after them.", "structure": {"cell": {"a": 11.03, "b": 6.342, "c": 5.085}, "sites": [["Na", "4a", 0, 0, 0], ["Yb", "4c", 0.2206, 0.25, 0.4992], ["Si", "4c", 0.4006, 0.25, 0.9401], ["O", "4c", 0.0395, 0.25, 0.6655], ["O", "4c", 0.3877, 0.25, 0.2554], ["O", "8d", 0.1714, 0.5501, 0.2984]], "relaxed_in": "r²SCAN", "starting_structure": "a calculated one from the Materials Project"}, "values": {"curie_temperature_K": null}, "ground_state": {"method": "r²SCAN", "program": "dft", "energy_above_hull_meV_per_atom": 0, "magnetic_order": "ferromagnetic", "kind_of_order_is_decided_in_this_method": false}, "notes_on_the_results": {"notes": ["The fit is too poor for any of the figures below to be given as a value. Such a misfit comes from couplings of more than two spins, from orbitals that are filled differently in different orders, or from longer couplings than could be fitted.", "The couplings are from the energies of collinear orders, with the relaxed crystal held. 20 runs were made, in cells of up to 56 atoms, of which 1 is left out, for moments that changed their sizes or directions. The k-meshes have 30 to 60 points.", "They are fitted to E = −Σ J e·e over pairs of unit vectors, so a positive J favours parallel spins. There are 7 couplings, out to 6.9 Å, which take in those of longer bonds. Of the couplings, 6 are too small to tell from none, and taken as none. The fit misses the energies by 1.0 meV per spin, where those energies span 4.9 meV per spin. The spins are Yb 1.0 μB, by the orders' net moments. Spin–orbit coupling is left out, and the functional describes the f moments of Yb badly, so what follows may be far from the truth.", "The chief couplings in meV, each with the first atom's number of such neighbours: Yb–Yb +1.00 (2 at 5.09 Å).", "All of one atom's couplings add up to: Yb +1.99 meV.", "In the model this order is stable against every small turn, so no spiral, canting or other order lies lower.", "In a classical Monte Carlo (UppASD) it orders at 0.14 K, against 7.7 K in mean field. Its couplings of over a twentieth of the strongest join the spins only into chains. The Monte Carlo's figure then rests on what little holds the order together, and on the shape of the sample that was simulated, so it isn't given as a value. Whether and where the real crystal orders would also depend on quantum fluctuations and on the anisotropy, which is left out. The Curie–Weiss temperature is +7.7 K.", "Magnons, by UppASD's linear spin-wave theory without anisotropy: their band is 8.0 meV wide, and some spins twist almost freely, at least in one direction, so no stiffness is given for the long waves.", "The remaining notes are on the crystal's structure and ground state.", "Learned potentials relaxed some other structures of this formula and put them higher, and DFT didn't calculate them, so one may still be lower.", "The magnetic order is undecided, since the lowest states are too close to rank with confidence.", "The gap depends on the order: in r²SCAN and on the same k-points, another state, with opposed spins and no net moment, has a gap that is 0.15 eV wider."]}, "run_times": {"this_property": ["r²SCAN single point, 19 runs (spin-polarised): from 59 s (28 atoms, 60 k-points) to 33 min (56 atoms, 45 k-points) on 16 vCPUs (AMD EPYC), summing to 2.6 h.", "r²SCAN single point (56 atoms, 45 k-points, spin-polarised): 9.1 min on 32 vCPUs (AMD EPYC).", "r²SCAN single point, with its SCF unconverged (56 atoms, 45 k-points, spin-polarised): 7.5 min on 16 vCPUs (AMD EPYC).", "UppASD, classical Heisenberg Monte Carlo temperature scan with the model's ground state and spin waves (4 spins and 4 couplings per cell, supercells of some thousands of spins): 17 s on 16 vCPUs (Intel Xeon).", "Together these used 49 vCPU-hours."]}}